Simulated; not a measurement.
{"formula": "Na3AlAs2", "space_group": "Ibam", "property": "band gap under pressure", "method": {"name": "r²SCAN, from cells of slightly less and more volume with the shape and atoms relaxed, at 0 K", "program": "dft", "known_error": "In our tests of r²SCAN on nine mostly stiff crystals without moments, the gap's dE/d ln V was on average 1.0 eV from the measured one and its dE/dP 7 meV per GPa, though a soft crystal's error per GPa can be many times that."}, "notes": ["The remaining notes are on the crystal's structure and ground state.", "The gap in r²SCAN is typically 20 to 30% too narrow, by our tests."], "values": {"gap_slope_with_pressure_meV_per_GPa": 172, "gap_slope_with_log_volume_eV": -4.12, "least_direct_gap_slope_with_log_volume_eV": -3.77, "hydrostatic_bulk_modulus_GPa": 23.9}, "structure": {"cell": {"a": 6.903, "b": 13.597, "c": 6.158}, "sites": [["Na", "4a", 0, 0, 0.25], ["Na", "8j", 0.1899, 0.3114, 0], ["Al", "4b", 0.5, 0, 0.25], ["As", "8j", 0.2018, 0.6037, 0]], "relaxed_in": "r²SCAN", "starting_structure": "a calculated one from the Materials Project"}, "ground_state": {"method": "r²SCAN", "program": "dft", "energy_above_hull_meV_per_atom": 0, "band_gap_eV": 1.5, "magnetic_order": "none"}, "notes_on_the_results": {"notes": ["With 2% less and more volume (steps of 0.02 in ln V), and the shape and atoms relaxed, the pressure changes by +0.48 and −0.48 GPa, which is a bulk modulus of 23.9 GPa. Each 1% of volume changes a by 0.64%, b by 0.08% and c by 0.28%.", "The r²SCAN gap changes by +84 meV when squeezed and by −81 meV when stretched, so dE/d ln V is −4.12 eV and dE/dP is 172.0 meV per GPa.", "The least direct gap changes by +76 meV when squeezed and by −75 meV when stretched, so its dE/d ln V is −3.77 eV and its dE/dP is 157.6 meV per GPa."]}, "run_times": {"this_property": ["r²SCAN relaxation in a fixed cell, 8 runs (12 atoms, 128 k-points): from 7 s (1 step) to 16 s (4 steps) on 16 vCPUs (AMD EPYC), summing to 90 s.", "r²SCAN single point with band energies, 3 runs (12 atoms, 32 k-points): from 13 s to 21 s (both of those: bands at 47 k-points) on 4 vCPUs (AMD EPYC), summing to 52 s.", "Together these used 27 vCPU-minutes."]}}